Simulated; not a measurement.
{"formula": "C10H12O3N2", "space_group": "P1", "property": "electric field gradients and quadrupole couplings", "method": {"name": "r²SCAN+rVV10", "program": "dft", "known_error": "In our tests on 74 crystals, 83 quadrupole couplings of various elements lay typically 10% from the measured ones, and within 25% four times in five, though small ones can be far off."}, "notes": ["The gradients are for atoms at rest. Vzz is the tensor's principal value of largest size. A coupling is the size of eQVzz/h, for the isotope's tabulated quadrupole moment Q (Stone, IAEA, INDC(NDS)-0833, 2021). A site's number counts its element's sites in the structure's order.", "Our tests had no ²H, and no ¹⁴N in a molecule. Where water or a CH₃, NH₃ or NH₄ group turns, a measured coupling is an average, and can be far smaller.", "The remaining notes are on the crystal's structure and ground state.", "In a crystal of molecules, the gap in r²SCAN+rVV10 was typically 35 to 45% narrower than by G₀W₀ in our tests."], "caution": "Some of these results are doubtful; see the notes after them.", "structure": {"cell": {"a": 4.699, "b": 6.052, "c": 9.84, "alpha": 73.67, "beta": 84.32, "gamma": 79.02}, "sites": [["C", "1a", 0, 0, 0], ["C", "1a", 0.0119, 0.4724, 0.3164], ["C", "1a", 0.0481, 0.8953, 0.8734], ["C", "1a", 0.0871, 0.4636, 0.4645], ["C", "1a", 0.1665, 0.2492, 0.2786], ["C", "1a", 0.3512, 0.5996, 0.6059], ["C", "1a", 0.5182, 0.7836, 0.5884], ["C", "1a", 0.6244, 0.3819, 0.9418], ["C", "1a", 0.6546, 0.9381, 0.5756], ["C", "1a", 0.8775, 0.8253, 0.1266], ["H", "1a", 0.1108, 0.0933, 0.3557], ["H", "1a", 0.1026, 0.2551, 0.1741], ["H", "1a", 0.1206, 0.0215, 0.7801], ["H", "1a", 0.2055, 0.0352, 0.0252], ["H", "1a", 0.1514, 0.626, 0.6707], ["H", "1a", 0.2141, 0.739, 0.8977], ["H", "1a", 0.2899, 0.7016, 0.1912], ["H", "1a", 0.4019, 0.2375, 0.274], ["H", "1a", 0.4766, 0.4286, 0.6544], ["H", "1a", 0.7752, 0.0753, 0.5677], ["H", "1a", 0.777, 0.4813, 0.3205], ["H", "1a", 0.846, 0.8494, 0.8526], ["O", "1a", -0.0063, 0.3348, 0.5703], ["O", "1a", 0.2735, 0.6034, 0.4652], ["O", "1a", 0.6158, 0.8195, 0.141], ["N", "1a", 0.0789, 0.677, 0.2096], ["N", "1a", 0.7988, 0.2128, 0.9688]], "relaxed_in": "r²SCAN+rVV10", "starting_structure": "a measured one from the Crystallography Open Database"}, "values": {"sites": {"C1": {"Vzz_1e21_V_per_m2": 3.89, "asymmetry": 0.31}, "C2": {"Vzz_1e21_V_per_m2": 2.56, "asymmetry": 0.6}, "C3": {"Vzz_1e21_V_per_m2": 1.85, "asymmetry": 0.16}, "C4": {"Vzz_1e21_V_per_m2": -3.64, "asymmetry": 0.98}, "C5": {"Vzz_1e21_V_per_m2": 1.32, "asymmetry": 0.23}, "C6": {"Vzz_1e21_V_per_m2": 4.7, "asymmetry": 0.43}, "C7": {"Vzz_1e21_V_per_m2": -2.31, "asymmetry": 0.24}, "C8": {"Vzz_1e21_V_per_m2": -7.44, "asymmetry": 0.03}, "C9": {"Vzz_1e21_V_per_m2": -2.78, "asymmetry": 0.42}, "C10": {"Vzz_1e21_V_per_m2": 3.41, "asymmetry": 0.34}, "H1": {"Vzz_1e21_V_per_m2": 2.8, "asymmetry": 0.03, "isotope": "2H", "quadrupole_coupling_size_MHz": 0.193, "highest_NQR_line_MHz": 0.147}, "H2": {"Vzz_1e21_V_per_m2": 2.85, "asymmetry": 0.04, "isotope": "2H", "quadrupole_coupling_size_MHz": 0.197, "highest_NQR_line_MHz": 0.15}, "H3": {"Vzz_1e21_V_per_m2": 2.75, "asymmetry": 0.05, "isotope": "2H", "quadrupole_coupling_size_MHz": 0.19, "highest_NQR_line_MHz": 0.145}, "H4": {"Vzz_1e21_V_per_m2": 2.53, "asymmetry": 0.06, "isotope": "2H", "quadrupole_coupling_size_MHz": 0.175, "highest_NQR_line_MHz": 0.134}, "H5": {"Vzz_1e21_V_per_m2": 2.63, "asymmetry": 0.07, "isotope": "2H", "quadrupole_coupling_size_MHz": 0.182, "highest_NQR_line_MHz": 0.14}, "H6": {"Vzz_1e21_V_per_m2": 2.66, "asymmetry": 0.05, "isotope": "2H", "quadrupole_coupling_size_MHz": 0.184, "highest_NQR_line_MHz": 0.14}, "H7": {"Vzz_1e21_V_per_m2": 2.98, "asymmetry": 0.23, "isotope": "2H", "quadrupole_coupling_size_MHz": 0.206, "highest_NQR_line_MHz": 0.166}, "H8": {"Vzz_1e21_V_per_m2": 2.8, "asymmetry": 0.04, "isotope": "2H", "quadrupole_coupling_size_MHz": 0.194, "highest_NQR_line_MHz": 0.147}, "H9": {"Vzz_1e21_V_per_m2": 2.67, "asymmetry": 0.08, "isotope": "2H", "quadrupole_coupling_size_MHz": 0.184, "highest_NQR_line_MHz": 0.142}, "H10": {"Vzz_1e21_V_per_m2": 2.84, "asymmetry": 0.02, "isotope": "2H", "quadrupole_coupling_size_MHz": 0.196, "highest_NQR_line_MHz": 0.148}, "H11": {"Vzz_1e21_V_per_m2": 2.65, "asymmetry": 0.04, "isotope": "2H", "quadrupole_coupling_size_MHz": 0.183, "highest_NQR_line_MHz": 0.139}, "H12": {"Vzz_1e21_V_per_m2": 2.74, "asymmetry": 0.05, "isotope": "2H", "quadrupole_coupling_size_MHz": 0.189, "highest_NQR_line_MHz": 0.144}, "O1": {"Vzz_1e21_V_per_m2": -14.1, "asymmetry": 0.06, "isotope": "17O", "quadrupole_coupling_size_MHz": 8.7, "highest_NQR_line_MHz": 2.61}, "O2": {"Vzz_1e21_V_per_m2": 15.5, "asymmetry": 0.35, "isotope": "17O", "quadrupole_coupling_size_MHz": 9.62, "highest_NQR_line_MHz": 2.82}, "O3": {"Vzz_1e21_V_per_m2": -13.7, "asymmetry": 0.43, "isotope": "17O", "quadrupole_coupling_size_MHz": 8.5, "highest_NQR_line_MHz": 2.46}, "N1": {"Vzz_1e21_V_per_m2": -7.37, "asymmetry": 0.44, "Vzz_axis": "at 89° to the line to its nearest atom, an H", "isotope": "14N", "quadrupole_coupling_size_MHz": 3.64, "highest_NQR_line_MHz": 3.13}, "N2": {"Vzz_1e21_V_per_m2": 0.71, "asymmetry": 0.62, "Vzz_axis": "at 13° to its shortest bond (to C)", "isotope": "14N", "quadrupole_coupling_size_MHz": 0.349, "highest_NQR_line_MHz": 0.316}}}, "ground_state": {"method": "r²SCAN+rVV10", "program": "dft", "energy_above_hull_meV_per_atom": 319, "magnetic_order": "none"}, "notes_on_the_results": {"notes": ["By Löwdin's projections, N1's p orbital along the axis of Vzz holds 1.60 electrons, and the two across it 1.24 each on average; N2's p orbital along the axis of Vzz holds 1.23 electrons, and the two across it 1.32 each on average. These counts move charge from anions to cations, so they compare only between sites with like neighbours, and to about 0.03 electron. In our tests such counts followed large changes of a gradient, but not always those of about 10%.", "Where the asymmetry is near 1, Vzz's sign and axis say little.", "The remaining notes are on the crystal's structure and ground state.", "Its volume ends 7% smaller than in the measured structure from which it began. The calculation leaves out thermal and zero-point expansion."]}, "run_times": {"this_property": ["r²SCAN+rVV10 single point with electric field gradients (27 atoms, 168 k-points): 13 s on 16 vCPUs (AMD EPYC).", "r²SCAN+rVV10 single point (27 atoms, 168 k-points): 17 s on 16 vCPUs (AMD EPYC).", "Together these used 8.0 vCPU-minutes."]}}